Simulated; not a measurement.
{"film": "amorphous InGaZnO₄ of low density (5.53 g/cm³)", "defect": "none", "method": "Plane-wave PAW DFT in VASP 6.6.1, with the potentials In_d, Ga_d_GW, Zn, O and H, at 450 eV, in a periodic amorphous cell of about 72 metal atoms, made self-consistent at the one k-point (¼, ¼, ¼). Each run begins with a rough one in PBEsol, which in a charged cell gives a BRMIX warning, as it starts from neutral atoms. Every run is a single point at a structure that r²SCAN relaxed in our DFT code, in a cell that a learned potential had quenched. r²SCAN and LAK are meta-GGAs, and HSE06 is a screened hybrid. A quadrupole coupling, as NMR sees it, is C_Q = eQV_zz/h, where V_zz is the largest principal value in size of the electric field gradient at the nucleus, with the atoms at rest and no spin. η is that tensor's asymmetry, from 0 to 1, and near 1 the sign of C_Q means little. Q is 2.85783 for ²H, −25.58 for ¹⁷O, 772 for ¹¹⁵In, 107 for ⁷¹Ga and 122 for ⁶⁷Zn, in mb (Pyykkö, Mol. Phys. 116, 1328, 2018), the last good to 8%. The cores are frozen, so their polarisation is left out. Semicore r²SCAN frees the s and p shells under the metals' d shells, with their _sv_GW potentials at 520 eV. In, Ga and Zn count as bonded to O within 2.65, 2.35 and 2.5 Å, and to H within 2.45, 2.2 and 2.25, and H to O within 1.3.", "film's_making": "The film is modelled by 8 cubic, periodic and stoichiometric cells of 168 atoms, with no surface and no hydrogen of their own. A learned potential cooled each from a melt, at 10 K/ps from 1,900 to 700 K, in a swollen box that it then released, which left it less dense, with wider voids. r²SCAN relaxed the cells to zero pressure, though a cube keeps a shear stress of about 1 GPa, and aged them: it put a vacancy (neutral, and +2) or a proton at each O, or a hydride beside each metal atom, relaxed, undid that and relaxed again, and kept any form that was over 0.04 eV lower with no O–O or metal–metal bond. A wider search can still find lower ones. A sputtered or ALD film isn't made so, and its structure may differ.", "known_errors": "Against PySCF's r²SCAN with all electrons in 11 small molecules, the gradients at In, Ga and Zn were on average 10 to 12% too small with the usual potentials, and 2 to 4% with semicore ones, which free the next s and p shells. With either they were about 4% too small at O, and 3% too large at H. In four cells of amorphous InGaZnO₄, semicore potentials raised In's by 10%, Ga's by 9% and Zn's by 4%. No value here is corrected for that. In five defects' cells with the usual potentials, a cutoff of 600 eV or four k-points moved an element's in r²SCAN by under 1% on average. No larger cell was tried, and no second code has repeated a film.", "lab_check": "Against seven measured couplings of Zn, Ga and O in crystalline oxides and hydroxides, r²SCAN's median miss was 20%, which misses our bar of 15%, LAK's 20% and HSE06's 18%. r²SCAN's were 20 to 26% too small at three Ga, 43% at the one Zn, and up to 17% too large at three O. With semicore potentials, which we tried afterwards, its median miss was 18%. We found none at In or H, or in a film.", "series": "Quadrupole couplings: perfect cells of amorphous InGaZnO₄ of low density (5.53 g/cm³)", "cell": {"name": "cell 6", "atoms": "In24 Ga24 Zn24 O96", "side_Å": 13.27, "film's_density_g/cm³": 5.53}, "¹¹⁵In": {"columns": "the atom (and its neighbours), its shortest and longest bonds in Å, C_Q in MHz in r²SCAN, LAK, HSE06 and semicore r²SCAN, and η in r²SCAN", "rows": ["0 (5 O) 2.06 2.43 -249 -248 -265 -277 0.57", "1 (5 O) 2.03 2.25 -227 -225 -242 -238 0.64", "2 (5 O) 2.06 2.29 221 216 230 242 0.79", "3 (5 O) 2.06 2.24 177 174 189 199 0.29", "4 (6 O) 2.12 2.47 128 128 133 136 0.77", "5 (5 O) 2.06 2.40 -310 -306 -329 -348 0.80", "6 (6 O) 2.12 2.22 142 140 150 146 0.77", "7 (5 O) 2.08 2.17 130 128 135 151 0.92", "8 (5 O) 2.05 2.30 191 191 204 196 0.57", "9 (6 O) 2.09 2.52 226 223 236 251 0.50", "10 (4 O) 2.04 2.11 -187 -185 -200 -209 0.19", "11 (6 O) 2.07 2.65 330 327 345 361 0.30", "12 (5 O) 2.03 2.50 308 305 324 319 0.41", "13 (6 O) 2.08 2.50 135 133 140 150 0.78", "14 (6 O) 2.08 2.39 215 213 225 228 0.49", "15 (5 O) 2.00 2.15 173 170 182 195 0.61", "16 (5 O) 2.11 2.15 188 185 197 216 0.64", "17 (4 O) 2.03 2.08 -188 -184 -200 -199 0.70", "18 (6 O) 2.14 2.29 168 164 178 184 0.37", "19 (4 O) 2.03 2.10 -127 -126 -136 -136 0.91", "20 (6 O) 2.05 2.46 171 169 180 187 0.76", "21 (5 O) 2.05 2.16 120 119 128 138 0.91", "22 (6 O) 2.06 2.40 206 203 216 226 0.82", "23 (6 O) 2.15 2.45 214 212 225 247 0.45"], "mean_size_of_C_Q_MHz": {"all": {"r²SCAN": 197, "LAK": 195, "HSE06": 208, "semicore r²SCAN": 216}, "the 3 with 4 O": {"r²SCAN": 167, "LAK": 165, "HSE06": 178, "semicore r²SCAN": 181}, "the 11 with 5 O": {"r²SCAN": 209, "LAK": 206, "HSE06": 221, "semicore r²SCAN": 229}, "the 10 with 6 O": {"r²SCAN": 194, "LAK": 191, "HSE06": 203, "semicore r²SCAN": 212}}}, "⁷¹Ga": {"columns": "the atom (and its neighbours), its shortest and longest bonds in Å, C_Q in MHz in r²SCAN, LAK, HSE06 and semicore r²SCAN, and η in r²SCAN", "rows": ["24 (4 O) 1.80 1.88 13.5 13.6 14.2 14.9 0.80", "25 (4 O) 1.81 1.86 7.5 7.4 7.8 8.2 0.50", "26 (4 O) 1.83 1.98 21.3 21.6 22.0 22.4 0.60", "27 (4 O) 1.82 1.88 -15.4 -15.4 -16.0 -17.3 0.57", "28 (4 O) 1.82 1.90 21.3 21.4 22.2 23.1 0.51", "29 (4 O) 1.84 1.89 19.8 19.7 20.4 21.4 0.63", "30 (4 O) 1.82 1.91 17.8 17.8 18.4 20.0 0.96", "31 (5 O) 1.83 2.06 -16.5 -16.6 -17.2 -17.2 0.72", "32 (4 O) 1.81 1.88 7.5 7.5 7.9 -8.3 0.94", "33 (4 O) 1.83 1.92 21.9 22.0 22.7 23.6 0.33", "34 (4 O) 1.82 1.89 14.0 13.9 14.6 15.5 0.49", "35 (4 O) 1.81 1.90 20.3 20.2 21.0 22.2 0.91", "36 (5 O) 1.89 2.01 -7.7 -7.9 -8.0 -8.4 0.88", "37 (4 O) 1.79 1.92 -23.5 -23.5 -24.6 -25.6 0.52", "38 (4 O) 1.79 1.89 -20.4 -20.3 -21.4 -22.0 0.14", "39 (4 O) 1.81 1.91 14.5 14.6 15.3 15.4 0.31", "40 (5 O) 1.82 2.13 -21.0 -21.2 -21.9 -23.1 0.95", "41 (4 O) 1.81 1.89 13.2 13.2 13.7 14.6 0.36", "42 (4 O) 1.82 1.89 13.8 13.9 14.4 14.7 0.93", "43 (4 O) 1.83 1.90 -17.5 -17.6 -18.3 -19.3 0.98", "44 (4 O) 1.80 1.93 23.2 23.3 24.1 25.1 0.48", "45 (4 O) 1.82 1.86 11.2 11.2 11.6 12.5 0.73", "46 (4 O) 1.84 1.86 -17.3 -17.3 -18.1 -18.4 0.32", "47 (4 O) 1.84 1.88 -13.5 -13.5 -14.1 -14.8 0.88"], "mean_size_of_C_Q_MHz": {"all": {"r²SCAN": 16.4, "LAK": 16.4, "HSE06": 17.1, "semicore r²SCAN": 17.8}, "the 21 with 4 O": {"r²SCAN": 16.6, "LAK": 16.6, "HSE06": 17.3, "semicore r²SCAN": 18.1}, "the 3 with 5 O": {"r²SCAN": 15.1, "LAK": 15.2, "HSE06": 15.7, "semicore r²SCAN": 16.3}}}, "⁶⁷Zn": {"columns": "the atom (and its neighbours), its shortest and longest bonds in Å, C_Q in MHz in r²SCAN, LAK, HSE06 and semicore r²SCAN, and η in r²SCAN", "rows": ["48 (4 O) 1.91 2.06 -23.7 -24.1 -24.8 -24.5 0.13", "49 (4 O) 1.93 2.08 21.1 21.6 21.6 22.3 0.97", "50 (4 O) 1.96 2.06 22.6 23.1 23.0 23.5 0.54", "51 (5 O) 1.93 2.14 17.2 17.7 17.5 17.7 0.67", "52 (4 O) 1.88 2.02 25.2 25.6 25.6 25.7 0.56", "53 (5 O) 1.94 2.49 -17.7 -18.1 -18.3 -18.0 0.62", "54 (4 O) 1.93 2.02 -26.3 -26.5 -27.6 -27.4 0.80", "55 (4 O) 1.92 1.99 -15.7 -15.8 -16.4 -16.5 0.44", "56 (4 O) 1.86 2.06 -23.7 -23.9 -24.8 -24.1 0.59", "57 (4 O) 1.92 2.02 20.9 21.2 21.3 21.4 0.79", "58 (4 O) 1.89 1.99 31.0 31.5 31.4 31.1 0.15", "59 (4 O) 1.90 2.07 -26.6 -26.8 -27.8 -27.3 0.34", "60 (4 O) 1.89 2.04 -29.0 -29.1 -30.5 -29.6 0.52", "61 (4 O) 1.94 2.07 -21.9 -22.3 -22.9 -23.0 0.64", "62 (4 O) 1.95 2.01 14.4 14.7 14.6 15.8 0.08", "63 (4 O) 1.94 1.98 -7.6 -7.7 -8.1 -8.3 0.77", "64 (4 O) 1.89 2.27 45.8 46.5 46.3 47.0 0.44", "65 (4 O) 1.92 2.25 29.0 29.5 29.8 30.2 0.83", "66 (4 O) 1.87 2.14 45.3 46.0 45.4 47.5 0.63", "67 (5 O) 1.90 2.18 -10.5 -10.7 -11.0 -10.8 0.58", "68 (4 O) 1.93 2.11 25.8 26.1 26.3 26.1 0.62", "69 (4 O) 1.91 1.98 12.8 13.1 -13.3 13.0 0.98", "70 (4 O) 1.92 1.99 -8.0 -8.0 -8.2 -8.8 0.42", "71 (5 O) 1.92 2.24 -23.7 -23.9 -24.7 -23.7 0.83"], "mean_size_of_C_Q_MHz": {"all": {"r²SCAN": 22.7, "LAK": 23.1, "HSE06": 23.4, "semicore r²SCAN": 23.5}, "the 20 with 4 O": {"r²SCAN": 23.8, "LAK": 24.1, "HSE06": 24.5, "semicore r²SCAN": 24.7}, "the 4 with 5 O": {"r²SCAN": 17.3, "LAK": 17.6, "HSE06": 17.9, "semicore r²SCAN": 17.6}}}, "¹⁷O": {"columns": "the atom (and its neighbours), its shortest and longest bonds in Å, C_Q in MHz in r²SCAN, LAK, HSE06 and semicore r²SCAN, and η in r²SCAN", "rows": ["72 (Ga2Zn2) 1.86 2.24 -2.08 -1.99 -2.19 -2.11 0.88", "73 (InGaZn2) 1.90 2.24 2.70 2.62 2.79 2.69 0.89", "74 (InGa2) 1.84 2.15 5.82 5.45 6.05 5.83 0.49", "75 (In2GaZn) 1.90 2.22 2.86 2.56 3.04 2.86 0.66", "76 (In3Zn) 1.93 2.47 1.96 1.79 2.07 1.95 0.90", "77 (InGa2) 1.84 2.50 -4.93 -4.61 -5.14 -4.94 0.97", "78 (In2Ga2) 1.86 2.39 -3.30 -3.19 -3.35 -3.31 0.34", "79 (In2GaZn) 1.86 2.23 -2.06 -2.02 -2.08 -2.07 0.25", "80 (GaZn2) 1.83 1.94 4.52 4.29 4.63 4.51 0.42", "81 (InGa2) 1.83 2.30 -4.57 -4.30 -4.74 -4.57 0.74", "82 (GaZn2) 1.82 1.90 4.11 3.72 4.30 4.12 0.42", "83 (In2Zn2) 1.96 2.25 1.95 -1.81 2.03 1.95 0.93", "84 (InGaZn) 1.83 2.07 5.16 4.71 5.37 5.16 0.38", "85 (In3Zn) 1.99 2.43 2.01 1.93 2.16 2.03 0.63", "86 (InGa2) 1.88 2.04 6.25 5.73 6.51 6.25 0.23", "87 (In2Ga) 1.85 2.19 4.20 3.89 4.41 4.20 0.56", "88 (InGa2) 1.87 2.20 6.07 5.62 6.27 6.06 0.51", "89 (InGa) 1.80 2.00 4.85 4.46 5.11 4.86 0.25", "90 (InGa2) 1.92 2.12 6.49 6.15 6.66 6.49 0.43", "91 (InGa2) 1.89 2.07 6.13 5.66 6.33 6.12 0.60", "92 (In4) 2.11 2.21 1.13 0.97 1.28 1.11 0.60", "93 (Ga3) 1.88 1.90 5.13 4.79 5.32 5.15 0.21", "94 (InGaZn2) 1.83 2.30 -3.70 -3.48 -3.87 -3.70 0.35", "95 (In2Ga) 1.86 2.10 4.91 4.40 5.24 4.91 0.17", "96 (InGa2) 1.82 2.15 5.50 4.99 5.77 5.51 0.76", "97 (InGaZn) 1.91 2.04 4.46 4.18 4.60 4.46 0.91", "98 (In2Ga) 1.90 2.18 5.64 5.19 5.87 5.63 0.18", "99 (Ga2Zn) 1.86 1.96 6.18 5.71 6.37 6.18 0.61", "100 (InGa2) 1.84 2.09 5.63 5.21 5.83 5.65 0.59", "101 (In3Zn) 2.05 2.15 -2.94 -2.77 -3.09 -2.91 0.16", "102 (InZn2) 1.96 2.06 4.25 3.89 4.49 4.25 0.05", "103 (In2GaZn) 2.00 2.16 -3.04 -2.84 -3.18 -3.03 0.28", "104 (In3Zn) 2.12 2.18 2.54 2.38 2.72 2.54 0.23", "105 (InGaZn2) 1.91 2.41 2.75 2.54 2.82 2.73 0.47", "106 (In2Ga) 1.89 2.16 5.00 4.64 5.19 5.00 0.36", "107 (In2Zn) 1.97 2.07 4.80 4.32 5.07 4.79 0.53", "108 (InGaZn) 1.82 2.10 5.26 4.80 5.48 5.26 0.80", "109 (InGaZn2) 1.86 2.25 3.08 2.89 3.21 3.05 0.97", "110 (In2Zn2) 1.96 2.15 -2.58 -2.35 -2.79 -2.59 0.99", "111 (InGaZn) 1.82 2.14 4.72 4.42 4.90 4.72 0.94", "112 (InGaZn2) 1.84 2.29 -3.06 -2.82 -3.27 -3.08 0.11", "113 (In2Zn2) 2.02 2.22 1.47 1.33 1.56 1.47 0.18", "114 (In2Ga) 1.81 2.17 4.88 4.53 5.12 4.88 0.31", "115 (InGa2) 1.88 2.12 5.37 4.95 5.59 5.36 0.44", "116 (In2Ga) 1.91 2.13 4.78 4.50 4.96 4.76 0.15", "117 (In2Zn) 1.96 2.06 5.38 4.86 5.63 5.37 0.46", "118 (In2Zn2) 2.00 2.21 2.30 2.20 2.32 2.28 0.68", "119 (Ga2Zn) 1.86 1.95 4.66 4.32 4.84 4.67 0.77", "120 (Zn4) 1.96 2.01 1.51 1.49 1.53 1.49 0.70", "121 (InGaZn) 1.79 2.08 5.24 4.82 5.48 5.24 0.47", "122 (In2Zn2) 2.05 2.14 -3.16 -2.85 -3.42 -3.15 0.78", "123 (InGa2) 1.83 2.14 5.12 4.74 5.37 5.14 0.47", "124 (In2Zn2) 1.90 2.33 2.37 2.07 2.58 2.36 0.47", "125 (GaZn2) 1.81 1.95 4.28 3.82 4.45 4.28 0.49", "126 (InGa2Zn) 1.91 2.23 2.68 2.61 2.67 2.70 0.05", "127 (InGaZn2) 1.88 2.17 1.42 1.29 1.54 1.43 0.23", "128 (InGaZn) 1.79 2.16 -5.36 -5.04 -5.52 -5.36 0.80", "129 (In2Zn) 1.87 2.08 4.54 4.05 4.80 4.55 0.83", "130 (InGaZn) 1.86 2.08 4.93 4.45 5.14 4.92 0.35", "131 (In2Zn) 1.91 2.19 2.01 1.96 2.03 2.00 0.93", "132 (GaZn3) 1.92 2.08 -1.86 -1.78 -1.87 -1.85 0.20", "133 (InGaZn2) 1.84 2.16 -3.68 -3.59 -3.76 -3.68 0.40", "134 (InGaZn) 1.81 2.08 3.97 3.64 4.17 3.98 0.56", "135 (In2Ga) 1.88 2.09 5.11 4.72 5.37 5.12 0.52", "136 (InGaZn2) 1.86 2.18 -2.56 -2.44 -2.73 -2.57 0.16", "137 (Ga2Zn) 1.86 1.90 4.76 4.45 4.94 4.77 0.66", "138 (In2Zn) 1.93 2.06 5.37 4.77 5.62 5.35 0.21", "139 (In2GaZn) 1.84 2.65 2.07 1.83 2.26 2.09 0.59", "140 (GaZn2) 1.82 1.93 4.63 4.27 4.77 4.63 0.29", "141 (InZn3) 1.92 2.06 -2.02 -1.85 -2.18 -2.01 0.96", "142 (In2Ga) 1.86 2.14 4.78 4.54 4.87 4.79 0.49", "143 (InGaZn) 1.83 2.10 5.13 4.68 5.39 5.13 0.53", "144 (In2Ga) 1.84 2.15 4.95 4.47 5.25 4.95 0.33", "145 (In4) 2.12 2.45 3.38 3.12 3.55 3.37 0.66", "146 (InGaZn2) 1.87 2.29 1.49 1.46 1.50 1.46 0.47", "147 (In2GaZn) 2.02 2.13 -2.46 -2.30 -2.68 -2.45 0.37", "148 (Ga2Zn) 1.83 1.99 4.67 4.22 4.88 4.66 0.88", "149 (Ga3) 1.86 1.89 5.54 5.11 5.70 5.55 0.24", "150 (In2GaZn) 1.87 2.50 -2.83 -2.70 -2.92 -2.84 0.44", "151 (GaZn2) 1.82 1.92 -4.42 -4.06 -4.66 -4.43 0.78", "152 (InGa2) 1.88 2.18 3.97 3.79 4.11 3.97 0.69", "153 (In3Zn) 1.91 2.52 3.83 3.57 4.01 3.83 0.24", "154 (In2Ga) 1.83 2.13 5.01 4.56 5.26 5.00 0.24", "155 (InGa2Zn) 1.83 2.46 4.48 4.20 4.63 4.49 0.27", "156 (In3Zn) 1.98 2.40 3.90 3.61 4.14 3.90 0.78", "157 (Ga2Zn) 1.82 2.01 4.93 4.43 5.17 4.93 0.81", "158 (GaZn2) 1.80 1.94 5.39 4.97 5.54 5.38 0.70", "159 (In2Zn) 1.89 2.05 4.91 4.45 5.17 4.90 0.36", "160 (In2Ga) 1.83 2.13 -4.46 -4.15 4.74 -4.47 0.97", "161 (Ga2Zn) 1.81 2.01 4.81 4.48 4.98 4.82 0.43", "162 (InGaZn2) 1.84 2.18 -3.21 -3.02 -3.32 -3.22 0.67", "163 (InGa2) 1.85 2.26 5.63 5.19 5.89 5.65 0.38", "164 (InGaZn2) 1.83 2.49 4.08 3.91 4.21 4.07 0.83", "165 (GaZn2) 1.82 1.94 4.64 4.28 4.85 4.64 0.18", "166 (In2Zn2) 1.95 2.21 1.72 1.68 1.80 1.73 0.63", "167 (InGaZn) 1.81 2.12 4.16 3.87 4.34 4.16 0.82"], "mean_size_of_C_Q_MHz": {"all": {"r²SCAN": 4.01, "LAK": 3.71, "HSE06": 4.18, "semicore r²SCAN": 4.01}, "the 56 with 3 metals": {"r²SCAN": 4.96, "LAK": 4.57, "HSE06": 5.16, "semicore r²SCAN": 4.96}, "the 39 with 4 metals": {"r²SCAN": 2.62, "LAK": 2.46, "HSE06": 2.75, "semicore r²SCAN": 2.62}}}, "run_times": ["r²SCAN ground state, with core levels and field gradients, in VASP (168 atoms): 847 s on 16 vCPUs (Intel Xeon).", "LAK ground state, with core levels and field gradients, in VASP (168 atoms): 924 s on 16 vCPUs (AMD EPYC).", "HSE06 ground state, with core levels and field gradients, in VASP (168 atoms): 2,975 s on 16 vCPUs (AMD EPYC).", "semicore r²SCAN ground state, with core levels and field gradients, in VASP (168 atoms): 3,140 s on 16 vCPUs (Intel Xeon)."]}